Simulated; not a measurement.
{"formula": "CaZn4Al2", "space_group": "I4/mmm", "property": "plasma frequency and Fermi velocity", "method": {"name": "r²SCAN", "program": "The DFT code and BoltzTraP2 26.3.1", "known_error": "In our tests on 28 metals, its plasma frequencies missed the measured ones by 13% in the median and were mostly too high, most of all in the magnets Fe and FeSn, at 1.7 and 2.6 times the measured."}, "notes": ["BoltzTraP2 interpolated the bands from 1060 irreducible k-points. The sums over the Fermi surface are at 300 K, without spin–orbit coupling. The plasma frequency is Drude's, unscreened. All electrons are taken to have one mean free path λ, which isn't calculated. Correlations that make electrons heavier are left out."], "structure": {"cell": {"a": 6.771, "c": 5.198}, "sites": [["Ca", "2a", 0, 0, 0], ["Zn", "8h", 0.3076, 0.3076, 0], ["Al", "4d", 0, 0.5, 0.25]], "relaxed_in": "r²SCAN", "starting_structure": "a calculated one from the Alexandria database"}, "values": {"plasma_frequency_eV": 6.57, "rms_fermi_velocity_1e5_m_per_s": 8.44, "resistivity_times_mean_free_path_1e-16_ohm_m2": 10.4, "lowest_plasma_frequency_eV": 6.4, "highest_plasma_frequency_eV": 6.88, "resistivity_times_mean_free_path_along_best_axis_1e-16_ohm_m2": 9.56, "resistivity_times_mean_free_path_along_worst_axis_1e-16_ohm_m2": 10.9}, "ground_state": {"method": "r²SCAN", "program": "dft", "energy_above_hull_meV_per_atom": 113, "magnetic_order": "none"}, "notes_on_the_results": {"notes": ["The plasma frequency is 6.40 eV in the ab plane and 6.88 along c, with a root mean square of 6.57. On their own k-mesh, these sums have 0.39 states per eV and atom at the Fermi level.", "The resistivity times λ is 10.9 × 10⁻¹⁶ Ω m² in the ab plane and 9.56 along c, with a harmonic mean of 10.4."]}, "run_times": {"this_property": ["r²SCAN single point with band energies, 2 runs (7 atoms, 360 k-points): 16 s (bands at 75 k-points) and 24 s (bands at 196 k-points) on 4 vCPUs (Intel Xeon).", "r²SCAN single point with band energies, 5 runs (7 atoms, 360 k-points): from 8 s (bands at 320 k-points) to 11 s (bands at 1,060 k-points) on 16 vCPUs (AMD EPYC), summing to 48 s.", "BoltzTraP2, band interpolation and Boltzmann transport, 4 runs (7 atoms, 5 bands): from 10 s (75 irreducible k-points) to 16 s (1,060 irreducible k-points) on 4 vCPUs (AMD EPYC), summing to 50 s.", "Together these used 19 vCPU-minutes."]}}